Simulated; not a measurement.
{"formula": "BaSrGaSi", "space_group": "Amm2", "property": "relaxed structure and formation energy", "method": {"name": "r²SCAN", "program": "dft", "known_error": "On alloys and other crystals with few anions or none in our tests, it missed measured formation enthalpies by 0.05 eV per atom and volumes by 1.5% on average. Its competing phases and elements may have used any of our builds. Put on one zero, their energies agreed within 0.13 meV per atom in nine of ten, but about one magnetic run in fifty ended in another state."}, "notes": ["A learned potential took the relaxation's first steps, and DFT finished it. No distortion of lower symmetry was looked for, except any that an order of spins or orbitals brings, so the crystal may be unstable against one.", "The hull is built from a list of measured and predicted phases of these elements, in the same method. Most of those were relaxed by a learned potential and then loosely by DFT, which in a few left the potential's cell as it was.", "The states at the Fermi level are averaged over about 0.1 eV.", "Our list of phases has no other structure of this formula, so none was compared."], "structure": {"cell": {"a": 4.268, "b": 4.823, "c": 12.428}, "sites": [["Ba", "2a", 0, 0, 0], ["Sr", "2b", 0.5, 0, 0.2768], ["Ga", "2a", 0, 0, 0.7055], ["Si", "2b", 0.5, 0, 0.5888]], "relaxed_in": "r²SCAN", "before_relaxation": {"source": "a calculated one from the Alexandria database", "space_group": "Amm2", "cell": {"a": 4.291, "b": 4.826, "c": 12.485}, "sites": [["Ba", "2a", 0, 0, 0], ["Sr", "2b", 0.5, 0, 0.2773], ["Ga", "2a", 0, 0, 0.706], ["Si", "2b", 0.5, 0, 0.5882]]}}, "values": {"formation_energy_eV_per_atom": -0.506, "energy_above_hull_meV_per_atom": 33, "cohesive_energy_eV_per_atom": 3.34, "band_gap_eV": 0.0, "states_at_fermi_level_per_eV_per_atom": 0.45, "unenhanced_sommerfeld_coefficient_mJ_per_K2_per_mol_of_atoms": 1.05, "density_g_per_cm3": 4.19, "volume_Å3_per_atom": 31.98, "magnetic_order": "none", "dimensions_of_bonding": 3, "is_polar": true, "nearest_neighbours_Å": {"Ga–Si": 2.58, "Sr–Ga": 3.34, "Ba–Si": 3.4}, "neighbours": {"Ba": "4 Si at 3.40 Å, 3 Ga (2 at 3.51 and 1 at 3.66 Å), 6 Sr (2 at 4.05 and 4 at 4.25 Å) and 2 Ba at 4.27 Å", "Sr": "4 Ga at 3.34 Å, 3 Si (2 at 3.36 and 1 at 3.88 Å), 6 Ba (2 at 4.05 and 4 at 4.25 Å) and 2 Sr at 4.27 Å", "Ga": "2 Si at 2.58 Å (112° apart), 4 Sr at 3.34 Å and 3 Ba (2 at 3.51 and 1 at 3.66 Å)", "Si": "2 Ga at 2.58 Å (112° apart), 3 Sr (2 at 3.36 and 1 at 3.88 Å) and 4 Ba at 3.40 Å"}, "lowest_mixture_of_other_formulas": [{"formula": "BaSrSi", "space_group": "Pnma", "share_of_atoms": 0.375, "formation_energy_eV_per_atom": -0.475, "structure_is_by_analogy": true}, {"formula": "Ba3Ga2Si2", "space_group": "Immm", "share_of_atoms": 0.292, "formation_energy_eV_per_atom": -0.558, "structure_is_by_analogy": true}, {"formula": "SrGa2", "space_group": "P6/mmm", "share_of_atoms": 0.188, "formation_energy_eV_per_atom": -0.602, "structure_is_from": "the Materials Project"}, {"formula": "Sr3Ga2Si2", "space_group": "Immm", "share_of_atoms": 0.146, "formation_energy_eV_per_atom": -0.585, "structure_is_by_analogy": true}], "energy_above_that_mixture_meV_per_atom": 33}, "notes_on_the_results": {"notes": ["The formation energy is relative to bcc Ba, fcc Sr (ferromagnetic in r²SCAN, unlike the real metal; the moments lower that metal by about 8 meV per Sr atom), α-Ga and diamond Si.", "No moments survive from a start with parallel spins."]}, "run_times": {"relaxation_and_ground_state": ["The learned potential PET-MAD, first guess at the structure, which DFT may not use (4 atoms): 10 s on 4 vCPUs (AMD EPYC).", "r²SCAN single point, 3 runs (4 atoms): from 7 s (240 k-points, light settings) to 13 s (80 k-points, spin-polarised) on 4 vCPUs (AMD EPYC), summing to 32 s.", "r²SCAN relaxation (4 atoms, 336 k-points, 6 steps): 19 s on 4 vCPUs (AMD EPYC).", "r²SCAN relaxation (4 atoms, 1,760 k-points, 5 steps): 22 s on 16 vCPUs (AMD EPYC).", "r²SCAN single point with band energies (4 atoms, 336 k-points, bands at 268 k-points): 16 s on 4 vCPUs (AMD EPYC).", "Together these used 11 vCPU-minutes."]}}